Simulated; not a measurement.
{"formula": "MgB", "space_group": "R-3m", "property": "relaxed structure and formation energy", "method": {"name": "r²SCAN", "program": "dft", "known_error": "On layered and molecular crystals in our tests, it missed measured formation enthalpies by 0.09 eV per atom on average, and without dispersion forces made volumes 4% too large. Its competing phases and elements may have used one too. Put on one zero, their energies agreed within 0.13 meV per atom in nine of ten, but about one magnetic run in fifty ended in another state."}, "notes": ["A learned potential took the relaxation's first steps, and DFT finished it. No distortion of lower symmetry was looked for, except any that an order of spins or orbitals brings, so the crystal may be unstable against one.", "The hull is built from a list of measured and predicted phases of these elements, in the same method. Most of those were relaxed by a learned potential and then loosely by DFT, which in a few left the potential's cell as it was.", "The states at the Fermi level are averaged over about 0.1 eV.", "The formation energy is relative to hcp Mg and α-rhombohedral B.", "Our list of phases has no other structure of this formula, so none was compared."], "values": {"formation_energy_eV_per_atom": -0.126, "energy_above_hull_meV_per_atom": 11, "cohesive_energy_eV_per_atom": 4.08, "band_gap_eV": 0.0, "states_at_fermi_level_per_eV_per_atom": 0.22, "unenhanced_sommerfeld_coefficient_mJ_per_K2_per_mol_of_atoms": 0.53, "density_g_per_cm3": 2.31, "volume_Å3_per_atom": 12.62, "magnetic_order": "none", "dimensions_of_bonding": 2, "is_polar": false, "nearest_neighbours_Å": {"B–B": 1.8, "Mg–B": 2.45}, "neighbours": {"Mg": "6 B at 2.45 Å and 9 Mg (6 at 3.12 and 3 at 3.21 Å)", "B": "3 B at 1.80 Å and 6 Mg at 2.45 Å"}, "lowest_mixture_of_other_formulas": [{"formula": "MgB2", "space_group": "P6/mmm", "share_of_atoms": 0.75, "formation_energy_eV_per_atom": -0.182, "structure_is_from": "the Materials Project"}, {"formula": "Mg", "share_of_atoms": 0.25}], "energy_above_that_mixture_meV_per_atom": 11}, "structure": {"cell": {"a": 3.122, "c": 17.937}, "sites": [["Mg", "6c", 0, 0, 0.0925], ["B", "6c", 0, 0, 0.3331]], "relaxed_in": "r²SCAN", "before_relaxation": {"source": "a calculated one from the Alexandria database", "space_group": "R-3m", "cell": {"a": 3.121, "c": 18.038}, "sites": [["Mg", "6c", 0, 0, 0.0934], ["B", "6c", 0, 0, 0.3332]]}}, "notes_on_the_results": {"notes": ["The strongest bonds, judged by their lengths, form layers, and the shortest contact between those is Mg–Mg at 3.21 Å.", "The relaxed crystal is itself among the listed phases, one from Alexandria.", "No moments survive from a start with parallel spins.", "Its electrons could fill whole bands, but these overlap the next by at least 1.05 eV."]}, "run_times": {"relaxation_and_ground_state": ["The learned potential PET-MAD, first guess at the structure, which DFT may not use (4 atoms): 14 s on 4 vCPUs (AMD EPYC).", "r²SCAN single point, 3 runs (4 atoms): from 4 s (722 k-points, light settings) to 6 s (722 k-points, spin-polarised, light settings) on 4 vCPUs (AMD EPYC), summing to 16 s.", "r²SCAN relaxation (4 atoms, 864 k-points, 6 steps): 8 s on 4 vCPUs (AMD EPYC).", "r²SCAN relaxation (4 atoms, 4,624 k-points, 6 steps): 7 s on 16 vCPUs (AMD EPYC).", "r²SCAN single point with band energies (4 atoms, 1,323 k-points, bands at 438 k-points): 9 s on 4 vCPUs (AMD EPYC).", "Together these used 5.0 vCPU-minutes."]}}